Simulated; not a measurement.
{"formula": "ZnTe", "space_group": "P6_3mc", "property": "Seebeck coefficient against doping and temperature", "of": {"carriers": "electrons"}, "method": {"name": "Boltzmann equation at a constant relaxation time, on r²SCAN's bands with spin–orbit coupling and without rVV10", "program": "The DFT code and BoltzTraP2 26.3.1", "known_error": "In our only tests with gaps over 1 eV in r²SCAN, on three oxides and TiCoSb, whose gaps reach 2.2 eV, it fell short of all 14 measured coefficients, typically by a third. Our checks add no k-points between the lines that a note describes, so a value can occasionally be off by several times what they show, above all where many bands cross near an edge, as in a supercell."}, "notes": ["Each mass is that of one parabolic band with as many electrons and the same conductivity or Seebeck coefficient.", "The values without an axis are for grains of all orientations side by side.", "While one sign of carrier conducts, the coefficient depends on how the relaxation time changes with energy, and not on its length. The second set of values has scattering in proportion to the density of states, which in doped crystals missed measurements by more, nearly always falling short, and sometimes had the wrong sign.", "Doping only moves the Fermi level in the static crystal's bands, which is crude at 10²¹ per cm³. Phonon drag and polarons are left out, and whether the crystal can be so doped or so heated isn't calculated.", "The remaining notes are on the crystal's structure and ground state.", "A crystal with this formula and space group has been made, but this one began from another, predicted structure, and needn't have the same arrangement of atoms.", "The gap in r²SCAN+rVV10 is typically 20 to 30% too narrow, by our tests.", "With spin–orbit coupling a gap in r²SCAN+rVV10 is usually too narrow, so it needn't be nearer the real one than the gap without."], "caution": "Some of these results are doubtful; see the notes after them.", "structure": {"cell": {"a": 4.297, "c": 28.127}, "sites": [["Zn", "2a", 0, 0, 0], ["Zn", "2b", "1/3", "2/3", 0.1248], ["Zn", "2b", "1/3", "2/3", 0.3752], ["Zn", "2b", "1/3", "2/3", 0.7499], ["Te", "2a", 0, 0, 0.0936], ["Te", "2b", "1/3", "2/3", 0.2184], ["Te", "2b", "1/3", "2/3", 0.4687], ["Te", "2b", "1/3", "2/3", 0.8438]], "relaxed_in": "r²SCAN+rVV10", "starting_structure": "a guess, made by putting other elements into another crystal's structure, and relaxing or resizing it with learned potentials"}, "values": {"net_doping_per_cm3": [1e+18, 1e+19, 1e+20, 1e+21], "seebeck_coefficient_microvolt_per_K": {"300 K": [-221, -76, -61, null], "600 K": [-322, -156, -123, null], "900 K": [-432, -260, -182, null]}, "seebeck_coefficient_with_scattering_by_density_of_states_microvolt_per_K": {"300 K": [-174, -41, 26, null], "600 K": [-254, -82, 38, null], "900 K": [-318, -134, 7, null]}, "seebeck_coefficient_by_axis_microvolt_per_K": {"a": {"300 K": [-221, -76, -69, null], "600 K": [-327, -166, -140, null], "900 K": [-452, -282, -202, null]}, "c": {"300 K": [-222, -76, null, null], "600 K": [-312, -138, null, null], "900 K": [-388, null, null, null]}}, "conductivity_over_relaxation_time_1e18_per_ohm_m_s": {"300 K": [0.23, 2.0, 12, null], "600 K": [0.2, 1.8, 11, null], "900 K": [0.16, 1.5, 9.9, null]}, "conductivity_over_relaxation_time_by_axis_1e18_per_ohm_m_s": {"a": {"300 K": [0.22, 2.0, 15, null], "600 K": [0.2, 1.8, 13, null], "900 K": [0.17, 1.5, 12, null]}, "c": {"300 K": [0.24, 2.1, null, null], "600 K": [0.21, 1.8, null, null], "900 K": [0.14, 1.3, null, null]}}, "undoped_seebeck_coefficient_microvolt_per_K": {"900 K": -583}, "undoped_seebeck_coefficient_with_scattering_by_density_of_states_microvolt_per_K": {"900 K": -889}, "undoped_seebeck_coefficient_by_axis_microvolt_per_K": {"a": {"900 K": -587}, "c": {"900 K": -573}}, "undoped_conductivity_over_relaxation_time_1e18_per_ohm_m_s": {"900 K": 0.00016}, "undoped_conductivity_over_relaxation_time_by_axis_1e18_per_ohm_m_s": {"a": {"900 K": 0.00017}, "c": {"900 K": 0.00015}}, "undoped_carriers_of_each_sign_per_cm3": {"900 K": 810000000000000.0}, "fermi_level_above_the_conduction_band_bottom_eV": {"300 K": [0.01, 0.13, 0.38, null], "600 K": [-0.05, 0.1, 0.33, null], "900 K": [-0.16, 0.04, 0.27, null]}, "conductivity_mass_in_electron_masses": {"300 K": [0.12, 0.14, 0.23, null], "600 K": [0.14, 0.15, 0.25, null], "900 K": [0.18, 0.19, 0.28, null]}, "seebeck_mass_in_electron_masses": {"300 K": [0.12, 0.12, 0.44, null], "600 K": [0.13, 0.15, 0.5, null], "900 K": [0.21, 0.25, 0.59, null]}, "highest_power_factor_over_relaxation_time_1e10_W_per_m_K2_s": {"300 K": null, "600 K": 41, "900 K": 74}, "doping_at_that_power_factor_per_cm3": {"300 K": null, "600 K": 5e+20, "900 K": 7e+20}, "seebeck_coefficient_at_that_power_factor_microvolt_per_K": {"300 K": null, "600 K": -101, "900 K": -128}, "with_a_coefficient_of_at_least_100_microvolt_per_K": {"highest_power_factor_over_relaxation_time_1e10_W_per_m_K2_s": {"300 K": 1.3}, "doping_at_that_power_factor_per_cm3": {"300 K": 3e+18}, "seebeck_coefficient_at_that_power_factor_microvolt_per_K": {"300 K": -136}}, "gap_of_these_bands_eV": 1.61}, "ground_state": {"method": "r²SCAN+rVV10", "program": "dft", "energy_above_hull_meV_per_atom": 0, "magnetic_order": "none"}, "notes_on_the_results": {"notes": ["The bands have a gap of 1.61 eV, against a gap of 1.88 eV without spin–orbit coupling.", "The sums count the calculated bands' states within 1.2 eV of the band edges, with BoltzTraP2's limit on the Fermi function's argument (fd._FD_XMAX) set to 60. For the second set, our script finds the mean squared velocity at each energy in bins of 0.005 meV, on up to eight randomly shifted k-meshes.", "BoltzTraP2 interpolated the bands from 125 k-points that symmetry leaves distinct, and misses further points near the edges by about 2 meV. The crystal's lattice planes lie up to 28.1 Å apart, so each k-point near a band edge was put on a line of 16 across the zone, at right angles to those planes. As a check, the sums were repeated with lines of half as many, and with a Fourier series that is smoother from one line to the next, each time with other random shifts. That changes the given tables of Seebeck coefficients and conductivities by 5% or less, with a coefficient's size taken as at least 86 μV/K and at most 500. Any that it changes by over 5%, or doesn't give, is null, as is an axis's coefficient wherever its conductivity is. So is any mass or power factor that rests on one, or itself changes by over 10%, or whose best doping isn't settled.", "The undoped values hang on the gap, and the coefficient above all on the assumption that electrons and holes have the same relaxation time. At 900 K they hold only for a perfect crystal, since a real one's defects can outnumber so few carriers. At 300 and 600 K so few carriers cross the gap that they aren't given.", "A Seebeck coefficient is also null where the Fermi level would lie over 0.5 eV beyond the gap, which wasn't calculated.", "The highest power factor is sought among the dopings of 10¹⁷ to 10²¹ per cm³ that give the coefficient the carriers' own sign, and leave the Fermi level within 0.5 eV of the gap. At 600 and 900 K it is still rising at one of those limits."]}, "run_times": {"this_property": ["r²SCAN single point, 2 runs (16 atoms): 14 s (27 k-points) and 42 s (162 k-points) on 4 vCPUs (AMD EPYC).", "r²SCAN single point with band energies (16 atoms, 27 k-points, bands at 32 k-points): 18 s on 16 vCPUs (AMD EPYC).", "r²SCAN single point with band energies (16 atoms, 27 k-points, bands at 3 k-points): 12 s on 4 vCPUs (AMD EPYC).", "r²SCAN+SOC single point with band energies, 3 runs (16 atoms, 27 k-points): from 23 s (bands at 7 k-points) to 80 s (bands at 24 k-points) on 16 vCPUs (Intel Xeon), summing to 2.7 min.", "r²SCAN+SOC single point with band energies (16 atoms, 27 k-points, bands at 86 k-points): 94 s on 16 vCPUs (Intel Xeon).", "BoltzTraP2, band interpolation and Boltzmann transport, 3 runs (16 atoms, 44 bands): from 29 s (73 irreducible k-points) to 1.9 min (125 irreducible k-points) on 4 vCPUs (AMD EPYC), summing to 4.0 min.", "Together these used 93 vCPU-minutes."]}}